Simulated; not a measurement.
{"formula": "PtSnTe", "space_group": "Pca2_1", "property": "point defect", "of": {"defect": "N on Te's site"}, "method": {"name": "r²SCAN supercell at one k-point, searched from several starting structures in PBEsol, corrected for its size, and set against HSE06's band edges", "program": "VASP 6.6.1, with our DFT code for the band edges and the permittivity, and pydefect 0.10.1 for the correction", "known_error": "Twenty-four acceptors' levels were 0.26 eV from measured ones on average, and mostly too deep; formation energies were 0.5 eV off for Schottky and Frenkel pairs, nearly all in halides, and a like calculation of neutral oxygen vacancies was 0.8 eV off; those tests had no host whose gap r²SCAN closes."}, "notes": ["N₂ is taken as no richer than at 1000 K and 1 bar, and all else is at 0 K."], "caution": "Some of these results are doubtful; see the notes after them.", "values": {"host_band_gap_eV": 0.17, "stable_charges": [1, -1], "further_charges_may_be_stable": true, "transition_levels": [{"charges": "+1/-1", "above_valence_band_eV": 0.03, "below_conduction_band_eV": 0.13}], "formation_energy_with_fermi_level_at_valence_band_top_eV": {"+1": 5.04, "-1": 5.11}, "formation_energy_with_fermi_level_in_mid_gap_eV": 5.02, "growth_for_these_energies": {"favours_the_defect": "most", "chemical_potentials_from_elements_at_0_K_eV": {"N": -1.03, "Te": -0.48}, "in_equilibrium_with": ["N₂ gas at 1000 K and 1 bar", "solid PtSn from the Materials Project"]}}, "structure": {"cell": {"a": 6.542, "b": 6.567, "c": 6.528}, "sites": [["Pt", "4a", 0.0043, 0.2452, 0], ["Sn", "4a", 0.1286, 0.1189, 0.37], ["Te", "4a", 0.1247, 0.6287, 0.1229]], "relaxed_in": "r²SCAN", "starting_structure": "a calculated one from the Materials Cloud three-dimensional crystals database, as copied in the data set Massive Atomic Diversity"}, "ground_state": {"method": "r²SCAN", "program": "our DFT code", "energy_above_hull_meV_per_atom": 0, "magnetic_order": "none"}, "notes_on_the_results": {"notes": ["Charges from +1 to −1 were calculated, in a supercell of 48 atoms whose images lie 11.3 Å apart. There, at one mean-value k-point, away from Γ, VASP relaxed ten defect structures with PBEsol, and then, with r²SCAN, the best at each charge that the defect held. A relaxation stops, often at its first step in the second functional, once it is predicted to gain under 4 meV more in the first or 8 meV in the second, and that gain is counted. One that runs out of steps may have up to 50 meV left. The size correction (after Kumagai and Oba) uses a static permittivity of 29 to 30 by axis, from our DFT code's perturbation theory with r²SCAN. That functional gives this crystal a direct gap of only 0.25 eV, so the permittivity is a rough one, from a coarse k-mesh that avoids the points of high symmetry.", "Aligned by the mean electrostatic potential, HSE06's valence-band top lies 0.15 eV below r²SCAN's, and its conduction-band bottom 0.05 eV below r²SCAN's, whose gap is 0.06 eV with the supercell's settings. Spin–orbit coupling is left out, and may narrow that gap by up to a few tenths of an eV. Unless it is said below, a deep level stays put while those edges move, so its depth changes by that edge's shift.", "The level (+1/−1) takes more than one electron at once, but there the charge 0 lies 0.03 eV higher by a hydrogen-like estimate, so near that a negative U isn't shown.", "At a charge of −1, it has 2 Sn at 2.24 Å and 2 Pt at 2.33 to 2.41 Å, where Te had 3 Pt at 2.73 to 2.76 Å and 1 Sn at 2.87 Å (of which 1 Pt is now 4.06 Å away), and lies 1.2 Å off the site. At a charge of +1, it has 1 Te at 2.16 Å, 1 Sn at 2.32 Å and 2 Pt at 2.45 to 2.49 Å, where Te had 3 Pt at 2.73 to 2.76 Å and 1 Sn at 2.87 Å (of which 1 Pt is now 4.02 Å away), and lies 1.2 Å off the site.", "The level (+1/−1) lies so near the valence-band top that the charge +1 may not be stable. Only the nearest neighbours are listed, so longer bonds may be left out.", "Another form of this crystal is 4 meV per atom lower, so this one may be unstable to a distortion that this supercell can't hold.", "The remaining notes are on the crystal's structure and ground state.", "Without spin–orbit coupling, a narrow gap in r²SCAN of a compound of Sb, Te, Hg or Tl can be too wide as well as too narrow."]}, "run_times": {"this_property": ["Our DFT code, r²SCAN single point (12 atoms, 36 k-points): 12 s on 4 vCPUs (AMD EPYC).", "Our DFT code, HSE06 single point with band energies, 3 runs (12 atoms, 54 k-points): from 5.0 min (bands at 6 k-points) to 7.9 min (bands at 9 k-points) on 16 vCPUs (Intel Xeon), summing to 20 min.", "Our DFT code, HSE06 single point (12 atoms, 54 k-points): 2.0 min on 16 vCPUs (Intel Xeon).", "Our DFT code, r²SCAN single point with band energies (12 atoms, 5×5×5 k-mesh, bands at 4 k-points): 37 s on 4 vCPUs (Intel Xeon).", "Our DFT code, r²SCAN DFPT permittivity and Born charges with their ground state (12 atoms, 36 k-points): 6.2 min on 16 vCPUs (Intel Xeon).", "Our DFT code, r²SCAN DFPT Γ-point phonons with their ground state (12 atoms, 36 k-points): 28 min on 16 vCPUs (Intel Xeon).", "pydefect, finite-size charge corrections, 8 runs: 2 s each on 4 vCPUs, summing to 16 s.", "Its runs, timed or not, include those on the perfect crystal, and any on an element, but not those behind its hull of competing phases."]}}